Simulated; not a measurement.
{"film": "RhAl", "face": "RhAl(110)", "precursor": "Rh(Me-amd)(CO)2", "co_reactants": ["AlI3", "H2"], "abbreviations": {"HMe-amd": "N,N'-dimethylacetamidine, C4H10N2", "Me-amd": "N,N'-dimethylacetamidinate, C4H9N2"}, "about": "A calculated cycle of thermal atomic layer deposition (ALD), in growth on one face of the film itself, so it says nothing of nucleation on another material. Its values are calculated, and use a measurement only where they say so. The precursor and the process may never have been tried, and volatility wasn't calculated. * marks an adsorbed species, (g) a gas and (s) a solid. Formulas show which atoms are joined, and no multiple bonds.", "caveat": "In rev-vdW-DF2's tests of this slab with Cl, CO and an adatom, a finer k-mesh than the energies' moved an energy of adsorption by up to 0.04 eV (2.3%), a wider cell (where the site was the same) by 0.009 eV (0.5%), and more held layers by 0.06 eV (3.7%), where the percentages are of those energies' mean size.", "series": ["Thermal ALD on RhAl(110) with AlI3 and then H2, in which the metal's precursor changes", "Thermal ALD on RhAl(110) from Rh(Me-amd)(CO)2, in which the co-reactant changes", "Thermal ALD from Rh(Me-amd)(CO)2 and AlI3 and then H2, in which the film or its face changes"], "conditions": "Rh(Me-amd)(CO)2 at 10 Pa for 2 s, then AlI3 at 100 Pa for 10 s, then H2 at 100 Pa for 10 s, each followed by 5 s in vacuum. Single AlI3 units are in equilibrium with larger molecules, which are taken to land as such units with no barrier.", "method": {"slab": "The slab was cut from the crystal at rev-vdW-DF2's lattice (a = 2.990 Å), and is 6.4 Å thick, with its lowest 50% of atoms held and Al and Rh outermost. In rev-vdW-DF2 it had the lowest surface energy of 8 endings of 5 low-index faces that aren't polar, each in its smallest cell, at chemical potentials midway between those of the film's equilibria with its two neighbouring solids.", "dft": "Plane-wave PAW DFT in our DFT code. Each adsorbed fragment and each step was calculated alone on a slab about 11 to 14 Å wide. Learned potentials proposed poses and paths, and rev-vdW-DF2 gave the structures and the adsorbates' harmonic vibrations. r²SCAN+rVV10, optB88-vdW and RPBE are single points on those. optB88-vdW is close kin to rev-vdW-DF2, so their agreement shows little. RPBE has no dispersion, and can leave a molecule unbound on those structures, which acts as a false barrier to its landing, so its kinetics means little for bulky precursors.", "network": "The steps were listed by rule: the loss of each ligand, the scissions of small fragments, chosen transfers of H and of ligands, and the ways to volatile products. A step outside that list may be faster. A metal complex or silane that any of our cycles doses is taken only in the pose in which it lands, even where a step makes it on the face. Some have a form that is lower by 0.2 to about 2 eV, so such a step can be far too slow. A larger ligand breaks down only by the one or two routes that a rough search with the learned potential PET-MAD found easiest, and takes H in one order. That choice matters: for one Ru precursor, adding other cycles' carbon fragments cut the growth 7 to 600 times, and the precursor's own deposition thousands of times. The co-reactant by itself runs on all this cycle's steps, which depend on the precursor's ligands, so its own deposit, and whether growth counts as self-limited, can differ greatly between cycles on one face.", "rates": "Harmonic transition-state theory, on the adsorbates' own modes less a saddle's lowest, with those under 50 cm⁻¹ raised to that, and ideal gases with their full entropy. There's no tunnelling, and equivalent paths count once. Diffusion and a molecule's landing in its adsorbed state are assumed to have no barrier. An atom joins or leaves a solid, with no barrier, as a bare adatom. On a flat face a lone one usually lies well above the solid, so the last ligand may leave more easily at a real step or island. A metal atom can also do so with one of the face's O, as at a kink, and in a further run with one halogen. Either can give etching, which may or may not be real. Where DFT's layers of a compound film's own elements, or of Al or Zn, gather into islands, atoms also pass straight between those and the solids, which can speed etching as well as growth, though a step's values are a lone adatom's. Other atoms first have to leave theirs.", "simulation": "Our own mean-field rate equations, with 15 sites a nm² and nothing fitted to measurements, ran from the clean face for up to 100 cycles. Residues can go on building up for thousands, so even a growth that isn't marked as still changing may later fall, or stop. By-products never return, one with a metal, Si or B but no C or H leaves no faster than its vapour pressure in that functional allows (where it isn't also a reactant, and the calculated solids and 100 Pa of O2 can make it up; RPBE's is often many powers of ten above the others', and can give false etching), and the face keeps its structure. In a cycle, residues stay on top and block the face, and a solid that their chemical potentials favour is only noted. The precursor was also run by itself, on the steps that all its cycles on this face share, and once more with its metal's carbides, nitrides, oxides and phosphides free to grow and one atomic layer of the film within reach. Any carbon of its own can also become graphite, with no barrier, in a third such run, and in no other. In those three its own O, and its N except on a nitride, are crowded as its other fragments are. No other solid has a surface of its own, so the model can miss the growth of an oxide that ends a real window. The cycles ended sooner only where they repeated exactly, or were very slow to integrate. Any others are marked as still changing if their deposit varied by over 5% plus 0.005 atoms a nm² in the last 30, unless they swing. A swing's mean can depend on the time steps. The metal and each calculated compound of the film's two elements can grow, with no barrier to nucleation or to mixing, though a bare metal atom reaches a compound only through its pure solid, and one atomic layer of the earlier film can react in each cycle, or in the whole of a reactant's run by itself. Many windows rest on that depth. Bare foreign adatoms that are under 1e-20 a site name no solid, unless the face also holds islands of them, or bare carbon chains.", "crowding": "A fragment's binding weakens as in DFT's layers of it, or of one with the same two or more atoms other than H, and steeply beyond the densest, which a small cell can make too sharp for a large ligand. Any other, and NH3, is raised by the layer's spreading pressure times its van der Waals footprint, and if it's volatile by at most its binding. Any attraction in DFT's layers is left out, unless single atoms gather into islands. A gas with a calculated vapour pressure counts as volatile above 1e-4 Pa, a sharp switch that can itself start or stop the growth. Only this cycle's own layers lend their curves, so another cycle on this face may crowd the same fragment differently. A molecule that may lie on top of the layer takes almost no room, so one that evaporates slowly can pile up past a layer. A metal complex's saddle is raised as its reactants are, and any other by the mean of its two sides. There are no hydrogen bonds between unlike species, so NH3 and H2O are hindered too much. In 5678 of our rev-vdW-DF2 calculations of a fragment or a saddle in a layer of another, made after this rule was chosen, the mean rise was 0.52 eV, and 0.80 eV by this rule, whose mean error was 0.50 eV (77% of the rises' mean size). 40% of those layers were of O, CO, Cl or F, and 75% on pure metals. A full layer can jam, since a step's products need their whole size in it, which can give a false lack of growth. Growth can be very sensitive to those sizes: making one residue 7% smaller cut one cycle's a hundredfold, and giving fragments that differ only in H their own sizes, in place of one, moved some onsets by over 200 K, in several functionals alike. The model also assumes that H crowds only H, that bare metal atoms crowd only each other, that a co-reactant's own O, N, halogen, Si, B, Al or Zn species crowd only each other (but for O beside a halide or oxide precursor), and that all the rest crowd each other. In DFT's layers those groups do crowd each other. The assumption stands in for a real layer's defects and for reactions on top of it, so the groups' amounts can add up to more than a real face holds. One further run has a single group. Where a layer was calculated in two cells, and its lone fragment binds more strongly in the wider one than in the narrower, that gain counts as part of the crowding here, also for the fragments that take its curve, and so isn't in the printed steps."}, "checks_against_measurements": ["This model missed our pass mark against published processes (70% of each outcome right, and temperatures within 50 K, better than guessing their median and 75% in order). So did an earlier version, whose cases guided its changes. It ran at its own doses, on flat faces, and is fitted to no case, but wasn't built blind to any. Growth counted, self-limited or not, at any temperature that the paper tried, unless one foreign solid stayed favoured. The figures are rev-vdW-DF2's. Its new cases are too few for a pass. Of 6 processes that grew the metal, it grew it in 3, but all of those are just old cases with one more dose. In 6 that grew an oxide or a nitride, it grew no metal, but nothing else either. For 7 precursors, its temperatures of decomposition were a mean 219 K from the published ones (42% of the absolute temperature; +162 K with its sign), or 120 K (23%; +40 K) if their carbon can become graphite, against 85 K for guessing their median. Many of the published ones are only upper bounds, and one is disputed. On the old cases, which are no test of the changes, it grew the metal in 19 of the 24 that did (RPBE in 4, and rev-vdW-DF2 in 2 if every adsorbate crowds every other), and wrongly in 3 of the 11 that didn't. It was off by 78 K (16%; +58 K) in 18 lowest reported temperatures of growth, against 47 K for guessing, and by 267 K (50%; +255 K) in 8 of decomposition, or 126 K (24%; +37 K) with graphite, against 86 K. Temperatures outside 50 to 650 °C count as those ends, and without graphite 9 of the 15 precursors didn't decompose below 650 °C. Most of the processes that grew the metal burn the ligands of Ru, Rh or Ir, and none confirms the model's growth from a chloride, or of a silicide or an aluminide.", "Against the tabulated enthalpies of 26 whole reactions of 12 precursors (halides, carbonyls and RuO₄), for each molecule of precursor, the mean absolute error was 1.57 eV (47% of the mean size) in rev-vdW-DF2, 1.59 (47%) in r²SCAN+rVV10, 1.94 (57%) in optB88-vdW and 1.76 (52%) in RPBE. Every one was too far uphill in every method, so the methods' spread doesn't show this error. VASP repeated three of them in all but RPBE, and was a further 0.05 to 0.36 eV uphill (2% to 13% of the error). In rev-vdW-DF2, 93 differences between them of over 0.3 eV (5.1 on average) were 15% off, and 95% had the right sign. So rev-vdW-DF2 missed our pass mark (0.5 eV and 15%). For 3 that burn two precursors' ligands, the mean absolute error was 5.53 eV (8.9% of the mean size) in rev-vdW-DF2, 4.46 (7.1%) in r²SCAN+rVV10, 5.67 (9.1%) in optB88-vdW and 4.88 (7.8%) in RPBE. So rev-vdW-DF2 missed our pass mark (the same).", "Against 15 barriers of small molecules on Ru, Rh, Ir and NiAl, derived from measurements (three are those of functionals that match molecular beams, one of them RPBE), the mean absolute error was 0.41 eV (46% of the mean size) in rev-vdW-DF2, 0.50 (55%) in r²SCAN+rVV10, 0.35 (39%) in optB88-vdW and 0.16 (18%) in RPBE. On average rev-vdW-DF2 put the 7 from the gas 0.56 eV (77%) too low, the 5 splittings on the surface 0.29 eV (31%) too low and the 3 recombinations 0.28 eV (22%) too high. In rev-vdW-DF2, 29 differences between them of over 0.2 eV (0.87 on average) were 58% off, and 86% had the right sign. So rev-vdW-DF2 missed our pass mark (0.2 eV and 25%, with differences under 50% off and 85% right in sign). RPBE met it. Trends between faces are barely tested. No measured case had a halogen, a precursor or a large ligand, or was on Mo or a silicide.", "Against 9 binding energies of H, O and small molecules on Ru, Rh and Ir, derived from measurements, the mean absolute error was 0.33 eV (29% of the mean size) in rev-vdW-DF2, 0.49 (43%) in r²SCAN+rVV10, 0.33 (29%) in optB88-vdW and 0.29 (25%) in RPBE. In rev-vdW-DF2, all of them were too strong. RPBE's error is mostly that of NH₃ and two alkanes, which it binds too weakly or not at all. In rev-vdW-DF2, 7 differences between them of over 0.2 eV (0.61 on average) were 25% off, and 100% had the right sign. So rev-vdW-DF2 missed our pass mark (0.2 eV and 25%, with differences under 50% off and 85% right in sign). Trends between faces are barely tested. No measured case had a halogen, a precursor or a large ligand, or was on Mo or a compound."], "this_network": {"fragments": 88, "steps": {"with a saddle": 134, "with no saddle on their lowest proposed path": 2, "with an estimated top": 3, "dropped, since a fragment of theirs falls apart by itself": 1, "left out for want of a value": 2}, "layers": 20, "left_out": ["Al(Me-amd)I2* → AlI2* + Me-amd*", "AlHI2* → AlI2* + H*"]}, "how_steps_are_given": "Each functional's list is the reaction energy and the barrier (electronic, in eV), and log10 of the rate constant per second at 200, 300 and 400 °C. All are for the bare face, and count from reactants that lie apart, so crowding changes them. A rate is the constant times each reactant's coverage, and a landing's is for one site at its dose's pressure. The bonds and the prefactor are rev-vdW-DF2's, and the prefactor goes with the electronic barrier at 300 °C. The lists of fastest steps rank only scissions, chosen transfers and desorption, and not additions or most other reverse steps, which may be faster.", "cycle": {"simulation": "rev-vdW-DF2's at 75 °C", "outcome": "unlimited growth, off the film's composition, with solid Al2O3 favoured", "its last cycle's balance for each Rh atom, to two figures, without traces but with side reactions, which an endless supply of gas can make huge": "Rh(Me-amd)(CO)2(g) → 0.037 RhAl(s) + 0.96 Rh(s) + 0.98 CH3NC(CH3)NCH2(g) + 2 CO(g) + 0.5 H2(g) + 0.055 I2(g)", "doubt": "For its gases to leave at 75 °C, the model's crowding has to weaken their binding: CH3NC(CH3)NCH2's by at least 1.1 eV. On a real face they may stay, or react in another way.", "route": "One closed route along that cycle's net flows, for one unit of Rh. Others run beside it, so its net reaction needn't be the balance. On balance this route takes up no AlI3 and H2.", "net": {"reaction": "Rh(Me-amd)(CO)2(g) → Rh(s) + CH3NC(CH3)NCH2(g) + 2 CO(g) + 1/2 H2(g)", "electronic energy, and free energy at 200, 300 and 400 °C with each gas at 1 bar, in eV": {"rev-vdW-DF2": [2.49, 0.56, 0.22, -0.12], "r²SCAN+rVV10": [2.68, 0.76, 0.41, 0.07], "optB88-vdW": [2.44, 0.52, 0.17, -0.17], "RPBE": [2.4, 0.48, 0.14, -0.2]}, "agreement": "The functionals agree on the sign at 300 °C, where they differ by up to 0.27 eV, or 115% of its mean size.", "by_other_methods": {"about": "Enthalpy at 298 K, partly from measurement. The gases and the solid's free atoms are in each method, in Gaussians, with rev-vdW-DF2's vibrations. The atoms condense by their elements' measured enthalpies of sublimation (CRC Handbook, 2000), and a compound forms from its elements in rev-vdW-DF2. It has no spin–orbit coupling, whose lowering of a heavy atom would put deposition further downhill. No rate or simulation uses it. Against the tabulated enthalpies of 12 reductions of gaseous halides and oxides by H₂, the mean absolute error was 0.46 eV (20% of the mean size) in ωB97M-V, 0.55 (23%) in ωB97M(2) and 0.35 (15%) in CCSD(T). So ωB97M-V missed our pass mark (0.5 eV and 15%). On the 26 reactions by which the slabs' methods were checked, the mean absolute error was 0.72 eV (21% of the mean size) in ωB97M-V, 0.85 (25%) in ωB97M(2) and 0.32 (9.4%) in CCSD(T). On the 3 that burn ligands, the mean absolute error was 1.68 eV (2.7% of the mean size) in ωB97M-V, 1.68 (2.7%) in ωB97M(2) and 0.32 (2.1%) in CCSD(T) (on the 1 that gave a value). No scored case had Rh or Ir.", "enthalpy_at_25_°C_eV": {"CCSD(T)": 1.55, "ωB97M-V": 1.14, "ωB97M(2)": 1.81}}}, "doses": [{"dose": "Rh(Me-amd)(CO)2", "sum": "Rh(Me-amd)(CO)2(g) → Rh(s) + CH3NC(CH3)NCH2(g) + 2 CO(g) + 1/2 H2(g)", "steps": [{"step": "Rh(Me-amd)(CO)2(g) → Rh(Me-amd)(CO)2*", "rev-vdW-DF2": [-3.02, 0.0, 3.7, 3.7, 3.6], "r²SCAN+rVV10": [-3.42, 0.0, 3.7, 3.7, 3.6], "optB88-vdW": [-3.05, 0.0, 3.7, 3.7, 3.6], "RPBE": [-1.01, 0.0, 3.7, 3.7, 3.6]}, {"step": "Rh(Me-amd)(CO)2* → Rh(CO)2* + Me-amd*", "rev-vdW-DF2": [-0.73, 0.07, 12.2, 12.4, 12.4], "r²SCAN+rVV10": [-0.75, 0.09, 12.0, 12.2, 12.3], "optB88-vdW": [-0.72, 0.04, 12.6, 12.7, 12.7], "RPBE": [-0.83, 0.02, 12.8, 12.8, 12.8], "bonds_at_the_saddle": "Rh–N 2.59 Å", "log10_prefactor": 13.0}, {"step": "Me-amd* → CH3NC(CH3)NCH2* + H*", "rev-vdW-DF2": [-0.12, 0.69, 6.5, 7.6, 8.3], "r²SCAN+rVV10": [-0.16, 0.66, 6.8, 7.8, 8.5], "optB88-vdW": [-0.02, 0.79, 5.4, 6.6, 7.5], "RPBE": [0.13, 0.91, 4.2, 5.6, 6.7], "bonds_at_the_saddle": "C–H 1.54 Å", "log10_prefactor": 13.6}, {"step": "CH3NC(CH3)NCH2* → CH3NC(CH3)NCH2(g)", "rev-vdW-DF2": [2.6, 2.6, -7.7, -3.0, 0.2], "r²SCAN+rVV10": [2.86, 2.86, -10.5, -5.3, -1.7], "optB88-vdW": [2.6, 2.6, -7.7, -3.0, 0.2], "RPBE": [1.14, 1.14, 7.9, 9.8, 11.2], "log10_prefactor": 19.8}, {"step": "Rh(CO)2* → Rh(CO)* + CO*", "rev-vdW-DF2": [0.37, 0.65, 6.3, 7.5, 8.4], "r²SCAN+rVV10": [0.34, 0.61, 6.8, 8.0, 8.8], "optB88-vdW": [0.32, 0.63, 6.5, 7.7, 8.5], "RPBE": [0.16, 0.62, 6.7, 7.8, 8.6], "bonds_at_the_saddle": "Rh–C 2.63 Å", "log10_prefactor": 13.3}, {"step": "Rh(CO)* → Rh* + CO*", "rev-vdW-DF2": [0.17, 0.42, 8.1, 8.8, 9.4], "r²SCAN+rVV10": [0.16, 0.38, 8.6, 9.2, 9.7], "optB88-vdW": [0.18, 0.46, 7.7, 8.5, 9.1], "RPBE": [0.15, 0.56, 6.6, 7.6, 8.4], "bonds_at_the_saddle": "Rh–C 2.50 Å", "log10_prefactor": 12.6}, {"step": "CO* → CO(g)", "times": "2", "rev-vdW-DF2": [1.88, 1.88, -3.6, -0.3, 2.0], "r²SCAN+rVV10": [2.06, 2.06, -5.5, -1.9, 0.7], "optB88-vdW": [1.81, 1.81, -2.9, 0.3, 2.5], "RPBE": [1.52, 1.52, 0.2, 2.9, 4.7], "log10_prefactor": 16.3}, {"step": "2 H* → H2*", "times": "1/2", "rev-vdW-DF2": [0.47, 0.48, 7.8, 8.9, 9.7], "r²SCAN+rVV10": [0.49, 0.49, 7.6, 8.8, 9.6], "optB88-vdW": [0.45, 0.48, 8.0, 9.1, 9.9], "RPBE": [0.43, 0.45, 8.3, 9.3, 10.0], "bonds_at_the_saddle": "H–H 1.18 Å", "log10_prefactor": 13.2}, {"step": "H2* → H2(g)", "times": "1/2", "rev-vdW-DF2": [0.52, 0.52, 9.4, 10.3, 10.9], "r²SCAN+rVV10": [0.71, 0.71, 7.3, 8.5, 9.4], "optB88-vdW": [0.41, 0.41, 10.5, 11.2, 11.6], "RPBE": [0.3, 0.3, 11.7, 12.1, 12.5], "log10_prefactor": 14.8}, {"step": "Rh* → Rh(s)", "reaction_energy_eV": {"rev-vdW-DF2": -1.04, "r²SCAN+rVV10": -1.07, "optB88-vdW": -0.93, "RPBE": -0.76}}]}]}, "competing_reactions": {"fastest_steps_of_each_reactant_and_ligand": {"Rh(Me-amd)(CO)2*": [{"step": "Rh(Me-amd)(CO)2* → Rh(CO)2* + Me-amd*", "values": "as above"}, {"step": "Rh(Me-amd)(CO)2* → Rh(Me-amd)(CO)* + CO*", "rev-vdW-DF2": [-0.73, 8.4, 9.3, 10.0], "r²SCAN+rVV10": [-0.8, 8.3, 9.3, 9.9], "optB88-vdW": [-0.68, 0.56, 8.0, 9.0, 9.7], "RPBE": [-0.7, 0.25, 11.3, 11.7, 12.0], "bonds_at_the_saddle": "Rh–C 2.89 Å", "log10_prefactor": 13.9}, {"step": "Rh(Me-amd)(CO)2* → Rh(CH3NC(CH3)NCH2)(CO)2* + H*", "rev-vdW-DF2": [-0.17, 6.2, 7.6, 8.6], "r²SCAN+rVV10": [-0.25, 0.92, 5.7, 7.2, 8.3], "optB88-vdW": [-0.05, 0.97, 5.3, 6.8, 7.9], "RPBE": [0.0, 0.77, 7.3, 8.5, 9.4], "bonds_at_the_saddle": "C–H 2.00 Å", "log10_prefactor": 15.3}, {"step": "Rh(Me-amd)(CO)2* → Rh(Me-amd)(CO)2(g)", "rev-vdW-DF2": [3.02, 3.02, -11.5, -6.0, -2.2], "r²SCAN+rVV10": [3.42, 3.42, -15.7, -9.5, -5.1], "optB88-vdW": [3.05, 3.05, -11.8, -6.2, -2.4], "RPBE": [1.01, 1.01, 10.0, 11.7, 12.9], "log10_prefactor": 20.6}], "AlI3*": [{"step": "AlI3* → AlI* + 2 I*, with no saddle by assumption", "note": "Many starts of AlI3* fell apart as they relaxed on the learned potential PET-MAD, so the simulation lets it split and rejoin with no saddle, beside any path that has one. DFT didn't test that.", "reaction_energy_eV": {"rev-vdW-DF2": -0.83, "r²SCAN+rVV10": -0.97, "optB88-vdW": -0.76, "RPBE": -1.03}}, {"step": "AlI3* → AlI2* + I*", "note": "Its lowest proposed path had no saddle. Any further barrier is the height of a pose on that path over the lowest one.", "rev-vdW-DF2": [-0.28, 0.0, 12.3, 12.2, 12.2], "r²SCAN+rVV10": [-0.33, 0.0, 12.6, 12.5, 12.4], "optB88-vdW": [-0.25, 0.0, 12.5, 12.4, 12.3], "RPBE": [-0.51, 0.0, 13.0, 13.1, 13.1], "log10_prefactor": 12.2}, {"step": "AlI3* → AlI3(g)", "rev-vdW-DF2": [3.07, 3.07, -14.8, -9.3, -5.5], "r²SCAN+rVV10": [3.33, 3.33, -17.6, -11.6, -7.5], "optB88-vdW": [2.98, 2.98, -13.9, -8.6, -4.9], "RPBE": [1.58, 1.58, 1.0, 3.7, 5.6], "log10_prefactor": 17.6}], "H2*": [{"step": "H2* → 2 H*", "rev-vdW-DF2": [-0.47, 0.01, 13.0, 13.1, 13.1], "r²SCAN+rVV10": [-0.49, 0.0, 13.0, 13.1, 13.1], "optB88-vdW": [-0.45, 0.03, 13.0, 13.1, 13.1], "RPBE": [-0.43, 0.02, 13.0, 13.1, 13.1], "bonds_at_the_saddle": "H–H 1.18 Å", "log10_prefactor": 13.2}, {"step": "H2* → H2(g)", "values": "as above"}], "Me-amd*": [{"step": "Me-amd* → CH3NC(CH3)NCH2* + H*", "values": "as above"}], "CO*": [{"step": "CO* → CO(g)", "values": "as above"}, {"step": "CO* → C* + O*", "rev-vdW-DF2": [1.41, 2.69, -16.0, -11.1, -7.7], "r²SCAN+rVV10": [1.41, 2.88, -17.9, -12.7, -9.0], "optB88-vdW": [1.26, 2.67, -15.8, -10.9, -7.5], "RPBE": [1.98, 3.08, -20.1, -14.5, -10.6], "bonds_at_the_saddle": "C–O 1.78 Å", "log10_prefactor": 12.6}]}, "the_precursor_alone": {"about": "One dose and purge of the precursor on the clean face at 400 °C, in rev-vdW-DF2's simulation.", "gases_given_off_less_taken_up_per_nm2": {"CO(g)": 85000, "Rh(Me-amd)(CO)2(g)": -43000, "CH3NC(CH3)NCH2(g)": 23000, "H2(g)": 22000, "HCN(g)": 20000, "CH3CHNCH3(g)": 19000, "C2H2(g)": 350}, "left_on_each_nm2": {"CN*": 2.1, "C2*": 1.7}, "one_of_its_routes": "Rh(Me-amd)(CO)2(g) → Rh(s) + CH3NC(CH3)NCH2(g) + 2 CO(g) + 1/2 H2(g)", "steps": [{"step": "Rh(Me-amd)(CO)2(g) → Rh(Me-amd)(CO)2*", "values": "as above"}, {"step": "Rh(Me-amd)(CO)2* → Rh(CO)2* + Me-amd*", "values": "as above"}, {"step": "Me-amd* → CH3NC(CH3)NCH2* + H*", "values": "as above"}, {"step": "CH3NC(CH3)NCH2* → CH3NC(CH3)NCH2(g)", "values": "as above"}, {"step": "Rh(CO)2* → Rh(CO)* + CO*", "values": "as above"}, {"step": "Rh(CO)* → Rh* + CO*", "values": "as above"}, {"step": "CO* → CO(g)", "times": "2", "values": "as above"}, {"step": "2 H* → H2*", "times": "1/2", "values": "as above"}, {"step": "H2* → H2(g)", "times": "1/2", "values": "as above"}, {"step": "Rh* → Rh(s)", "values": "as above"}]}, "by_thermodynamics": {"about": "Each reactant's most favourable overall reaction by itself or with the film, whatever its rate, among the calculated solids and this network's gases, by rev-vdW-DF2's free energy at 300 °C.", "Rh(Me-amd)(CO)2": {"reaction": "10/3 RhAl(s) + Rh(Me-amd)(CO)2(g) → 2/3 Al2O3(s) + 2 AlN(s) + 13/3 Rh(s) + 15/4 C(s) + 9/4 CH4(g)", "electronic energy, and free energy at 200, 300 and 400 °C with each gas at 1 bar, in eV": {"rev-vdW-DF2": [-8.71, -8.67, -8.63, -8.59], "r²SCAN+rVV10": [-9.31, -9.28, -9.24, -9.19], "optB88-vdW": [-9.51, -9.48, -9.44, -9.39], "RPBE": [-5.64, -5.6, -5.56, -5.52]}, "agreement": "The functionals agree on the sign at 300 °C, where they differ by up to 3.88 eV, or 47% of its mean size."}, "AlI3": "none", "H2": "none"}, "decomposition_in_the_gas": {"method": "Single points in Gaussian bases in our DFT code, on PBE0-D3(BJ) structures, for the single steps that a search with the learned potential OrbMol-v2 found likeliest. Saddles have transition-state theory's rates, and bonds that break without one a ceiling, from rejoining at every collision. The rates are for 10 Pa of the vapour in 100 Pa of N2, and are forward ones alone, so less is lost where the products rejoin. Surfaces, chains and routes of several steps aren't counted, and can be far faster. Against 5 measured rates of silanes' and aluminium alkyls' eliminations at high pressure, the rates were off by a mean factor of 18.1 in ωB97M-V, 19.8 in PBE0-D3(BJ) and 86.0 in r²SCAN-D4. As free-energy barriers, in ωB97M-V, 8 differences between them of over 0.2 eV (0.68 on average) were 29% off, and 100% had the right sign. So ωB97M-V missed our pass mark (tenfold, with differences under 50% off and 85% right in sign). No transition metal's rate was checked, nor the slowing at low pressure. These rates aren't in the simulation.", "Rh(Me-amd)(CO)2": {"fastest_at_400_°C": "Rh(Me-amd)(CO)2 → Rh(Me-amd)(CO) + CO", "log10 of a ceiling on the calculated channels' forward rate per second at 200, 300 and 400 °C": {"ωB97M-V": [-3.4, 0.4, 3.0], "PBE0-D3(BJ)": [-6.4, -2.1, 0.9], "r²SCAN-D4": [-8.4, -3.7, -0.4], "ωB97M(2)": [-6.0, -1.8, 1.2], "CCSD(T)": [-5.2, -1.1, 1.8]}}, "AlI3": {"fastest_at_400_°C": "AlI3 → AlI2 + I", "log10 of a ceiling on the calculated channels' forward rate per second at 200, 300 and 400 °C": {"ωB97M-V": [-21.0, -15.3, -11.3], "PBE0-D3(BJ)": [-20.9, -15.2, -11.2], "r²SCAN-D4": [-20.4, -14.8, -10.9], "ωB97M(2)": [-22.0, -16.1, -12.0], "CCSD(T)": [-21.9, -16.1, -12.0]}, "notes_on_the_results": {"doubts": ["The splitting of Al2I6 isn't counted as decomposition. In ωB97M-V, 14.1% of the formula units in 10 Pa are single AlI3 at 100 °C, and 100% at 400 °C. The total lacks their reactions with each other, and the oligomers' own channels."]}}, "H2": {"fastest_at_400_°C": "H2 → 2 H", "log10 of a ceiling on the calculated channels' forward rate per second at 200, 300 and 400 °C": {"ωB97M-V": [-39.8, -31.6, -25.8], "PBE0-D3(BJ)": [-38.0, -30.1, -24.5], "r²SCAN-D4": [-39.4, -31.3, -25.6], "ωB97M(2)": [-39.8, -31.6, -25.8], "CCSD(T)": [-40.2, -31.9, -26.1]}}}}, "simulated_growth": {"about": "Simulated every 25 °C. Growth is the metal's atoms a nm² in the last cycle, and counts from 0.15. It's unlimited, as in chemical vapour deposition, if it's over 30 or if a dose of the precursor by itself still deposits over a quarter as much after 200 to 1,900 s of it, on the shared steps, which lack any traps or routes that this cycle's add. That deposit may then still be changing, by tenfold or more. What one reactant deposits otherwise is named at about that share, and etching is a net loss of the metal. Such rates assume an endless supply of gas. Self-limited growth needn't be saturated, since the cycle may clear the residues that stop a reactant by itself. A window is where growth is self-limited, the metal's share of the deposit is within 9 at.% of the film's, the precursor doesn't go on depositing with its residues, and no foreign solid is named. One is named only if it's favoured at the end of every dose (in unlimited growth, of the precursor's), among the elements and the incomplete set of compounds, nearly all binary, that were calculated. The face also has to hold over one atom a nm² of each of its foreign elements, even if only in whole ligands, so a solid may be favoured within a window too. Of several, the one that gains most for each of its atoms is named, though another may be more stable. All four functionals put every checked deposition from a halide, a carbonyl or RuO4 too far uphill, by about half of its enthalpy's mean size, so a lack of growth, or etching, may be false even where they agree.", "doubt": "Any metal from the precursor by itself grows at this compound face's rates, though it would soon cover the face, so such growth may be false. As the precursor lands, a ligand already lets go of much of its hold on the metal, so its binding includes that, and its first barriers aren't those of the whole molecule. Whether a search finds such a form is partly chance, and can make similar precursors' binding differ by over 2 eV. The precursor's carbon has no sink in the model's main runs, so any that stays shuts the face, and limits the growth by assumption. A lack of deposition by the precursor alone, or a window's upper end, is therefore no sign that it's stable. In the other limit, if its carbon can also become graphite with no barrier, which may be too easy, the precursor alone first goes on depositing at 100 °C in rev-vdW-DF2. Only bare C atoms and chains become graphite, so any other fragments can jam the face, and delay that by over 100 K.", "rev-vdW-DF2": {"outcomes": {"50 °C": "no growth of RhAl", "75 to 125 °C": "unlimited growth, off the film's composition, with solid Al2O3 favoured", "150 °C": "unlimited growth, off the film's composition, with solid C favoured", "175 to 225 °C": "unlimited growth, off the film's composition, with solid AlN favoured", "250 to 425 °C": "unlimited growth, off the film's composition, with solid C favoured", "450 to 650 °C": "unlimited growth, with solid C favoured"}, "°C": [100, 150, 200, 250, 300, 350, 400], "Rh in a cycle": [2.0, 31, 570, 4800, 18000, 30000, 43000], "Al in a cycle": [0.079, 3.0, 21, 190, 1000, 3900, 13000], "Rh from the precursor alone, with no sink for its carbon": [0.78, 30, 560, 4800, 18000, 30000, 42000], "Rh from the precursor alone, if its residues can form solids, and its carbon graphite, with no barrier": [0.78, 31, 570, 4800, 18000, 30000, 52000], "C left in broken ligands by its first dose": [0.016, 0.83, 3.4, 4.8, 4.7, 4.8, 5.6], "at_50_°C_where_the_cycles_give_no_growth": {"left_on_each_nm2": {"I*": 5.4, "Rh(CO)2*": 3.5, "H*": 0.94, "AlI*": 0.17}, "most_limiting_step": "Rh(CO)* → Rh* + CO*, in the dose and purge of AlI3. Its barrier on the bare face is 0.42 eV. Made ten times faster both ways, it raises the growth a few cycles later from 0.014 to 0.045, the most of 11 tried that pile up no residue. Over the last 20 of 200 more cycles the mean growth is 0.046 with that haste, and 0.016 without. It makes a bare adatom, which real growth may not need."}}, "r²SCAN+rVV10": {"outcomes": {"50 °C": "no growth of RhAl", "75 °C": "no growth of RhAl, with solid Al2O3 favoured", "100 to 250 °C": "unlimited growth, off the film's composition, with solid Al2O3 favoured", "275 to 500 °C": "unlimited growth, off the film's composition, with solid C favoured", "525 to 650 °C": "unlimited growth, with solid C favoured"}, "°C": [100, 150, 200, 250, 300, 350, 400], "Rh in a cycle": [1.2, 17, 360, 5000, 37000, 97000, 120000], "Al in a cycle": [0, 0.1, 2.0, 12, 93, 420, 1600], "Rh from the precursor alone, with no sink for its carbon": [0.4, 17, 360, 5000, 37000, 97000, 120000], "Rh from the precursor alone, if its residues can form solids, and its carbon graphite, with no barrier": [0.4, 17, 360, 5000, 37000, 97000, 120000], "C left in broken ligands by its first dose": [0.013, 0.021, 0.12, 0.62, 2.2, 4.3, 4.6], "at_75_°C_where_the_cycles_give_no_growth": {"left_on_each_nm2": {"I*": 6.0, "H*": 4.7, "Rh(CO)2*": 3.4, "CO*": 0.2}, "most_limiting_step": "Rh(CO)* → Rh* + CO*, in the dose and purge of AlI3. Its barrier on the bare face is 0.38 eV. Made ten times faster both ways, it raises the growth a few cycles later from 0.13 to 0.41, the most of 5 tried that pile up no residue. Over the last 20 of 200 more cycles the mean growth is 0.41 with that haste, and 0.13 without. It makes a bare adatom, which real growth may not need."}}, "optB88-vdW": {"outcomes": {"50 °C": "no growth of RhAl, with solid Al2O3 favoured", "75 to 100 °C": "unlimited growth, off the film's composition, with solid Al2O3 favoured", "125 to 150 °C": "unlimited growth, off the film's composition, with solid C favoured", "175 to 225 °C": "unlimited growth, off the film's composition, with solid AlN favoured", "250 to 375 °C": "unlimited growth, off the film's composition, with solid C favoured", "400 to 650 °C": "unlimited growth, with solid C favoured"}, "°C": [100, 150, 200, 250, 300, 350, 400], "Rh in a cycle": [4.5, 64, 290, 1800, 7000, 13000, 12000], "Al in a cycle": [0.03, 0.89, 11, 98, 510, 2300, 8400], "Rh from the precursor alone, with no sink for its carbon": [1.7, 24, 250, 1600, 6800, 13000, 11000], "Rh from the precursor alone, if its residues can form solids, and its carbon graphite, with no barrier": [1.7, 26, 250, 1800, 7000, 14000, 24000], "C left in broken ligands by its first dose": [0.2, 8.6, 13, 4.9, 4.9, 5.2, 7.5], "at_50_°C_where_the_cycles_give_no_growth": {"left_on_each_nm2": {"I*": 6.0, "Rh(CO)2*": 3.5, "H*": 0.11, "CO*": 0.052}, "most_limiting_step": "Rh(CO)* → Rh* + CO*, in the dose and purge of Rh(Me-amd)(CO)2. Its barrier on the bare face is 0.46 eV. Made ten times faster both ways, it raises the growth a few cycles later from 0.05 to 0.15, the most of 6 tried that pile up no residue. Over the last 20 of 200 more cycles the mean growth is 0.15 with that haste, and 0.05 without. It makes a bare adatom, which real growth may not need."}}, "RPBE": {"outcomes": {"50 °C": "no growth of RhAl", "75 to 225 °C": "unlimited growth, off the film's composition", "250 to 400 °C": "unlimited growth, off the film's composition, with solid C favoured", "425 to 450 °C": "unlimited growth, off the film's composition", "475 °C": "unlimited growth", "500 to 650 °C": "unlimited growth, with solid C favoured"}, "°C": [100, 150, 200, 250, 300, 350, 400], "Rh in a cycle": [2.6, 62, 600, 2700, 9000, 18000, 33000], "Al in a cycle": [0.014, 0.37, 4.0, 33, 190, 850, 3000], "Rh from the precursor alone, with no sink for its carbon": [2.5, 62, 600, 2700, 9000, 18000, 33000], "Rh from the precursor alone, if its residues can form solids, and its carbon graphite, with no barrier": [2.5, 62, 600, 2700, 9000, 18000, 34000], "C left in broken ligands by its first dose": [0, 0, 0, 0.0087, 0.13, 0.23, 0.38], "at_50_°C_where_the_cycles_give_no_growth": {"left_on_each_nm2": {"CO*": 4.0, "I*": 3.8, "RhI3*": 0.13, "Rh*": 0.11}, "most_limiting_step": "CO* → CO(g), in the dose and purge of Rh(Me-amd)(CO)2. Its barrier on the bare face is 1.52 eV. Made ten times faster both ways, it raises the growth a few cycles later from 0.11 to 0.32, the most of 7 tried that pile up no residue. Over the last 20 of 200 more cycles the mean growth is 0.32 with that haste, and 0.11 without."}}, "rev-vdW-DF2, if every adsorbate crowds every other": {"50 to 100 °C": "no growth of RhAl", "125 to 375 °C": "unlimited growth, off the film's composition", "400 to 575 °C": "unlimited growth, off the film's composition, with solid C favoured", "600 to 650 °C": "unlimited growth, with solid C favoured"}, "rev-vdW-DF2, if a metal atom can join or leave the film with one halogen, as at a kink": {"50 °C": "no growth of RhAl", "75 to 125 °C": "unlimited growth, off the film's composition, with solid Al2O3 favoured", "150 °C": "unlimited growth, off the film's composition, with solid C favoured", "175 to 225 °C": "unlimited growth, off the film's composition, with solid AlN favoured", "250 to 425 °C": "unlimited growth, off the film's composition, with solid C favoured", "450 to 650 °C": "unlimited growth, with solid C favoured"}}, "one_simulated_cycle": {"about": "Cycle 100 of rev-vdW-DF2's simulation at 75 °C, on each nm². Only the largest amounts are given.", "doses": [{"dose": "Rh(Me-amd)(CO)2", "gases_given_off_less_taken_up": {"CO(g)": 0.41, "Rh(Me-amd)(CO)2(g)": -0.23, "CH3NC(CH3)NCH2(g)": 0.23, "H2(g)": 0.19}, "left_after_its_purge": {"I*": 6.0, "Rh(CO)2*": 3.5, "H*": 0.3, "CO*": 0.051}, "change_in_solids": {"Rh(s)": 0.07}}, {"dose": "AlI3", "gases_given_off_less_taken_up": {"H2(g)": 0.081, "CO(g)": 0.031, "I2(g)": 0.012}, "left_after_its_purge": {"I*": 6.0, "Rh(CO)2*": 3.4, "CO*": 0.2, "H*": 0.14}, "change_in_solids": {"Rh(s)": 0.08}}, {"dose": "H2", "gases_given_off_less_taken_up": {"H2(g)": -0.15, "CO(g)": 0.026}, "left_after_its_purge": {"I*": 6.0, "Rh(CO)2*": 3.3, "H*": 0.44, "CO*": 0.32}, "change_in_solids": {"Rh(s)": 0.076}}]}, "simulated_window_up_to_400_°C": {"rev-vdW-DF2": "none", "r²SCAN+rVV10": "none", "optB88-vdW": "none", "RPBE": "none", "agreement": "No functional has one.", "rev-vdW-DF2, if every adsorbate crowds every other": "none", "rev-vdW-DF2, if the steps whose tops weren't found have no barrier": "none", "rev-vdW-DF2, if a metal atom can join or leave the film with one halogen, as at a kink": "none"}}